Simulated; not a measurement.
{"formula": "Rb2NiMnCl6", "space_group": "R-3m", "property": "orbital make-up of the electronic states", "method": {"name": "r²SCAN+U+rVV10 (U = 2.4 eV on Ni and 1.7 eV on Mn), with Löwdin's projections of the states", "program": "our DFT code", "known_error": "In our tests on eleven compounds of Cr to Ni, VASP's U, which acts on other orbitals than our DFT code's, gave the d states 1 to 9 points more of the valence edge, in one made the lowest empty state another band's, and moved the d states' centre up by up to 0.4 eV and the anion's p down by up to 0.6 in the five where those were compared, while another choice of orbitals often changes a share by 10 to 60% of itself."}, "notes": ["Our DFT code projects the states on free atoms' orbitals, made orthogonal by Löwdin's method, and our own script averages over energy, so counts and shares are approximate.", "A shell's centre is the mean energy of the middle 80% of its filled states, over all its element's atoms, and its marks are the means around their 10% and 90% points. Its count includes its share of the bonds, so a formally empty shell has one too.", "Energies are from the valence-band top, and states are counted down to −12 eV, or −17 for Rb 4p and Cl 3p. A shell may have gaps between its marks, so its centre is a mean and needn't be a level. Weight in a distant band can pull a mark far out, and the centre too.", "The U lowers the filled states of the shell that it acts on and raises the empty ones, so these figures depend on its size.", "The shares of the highest filled and the lowest empty state are means over any states that are degenerate with them. Those within 0.3 eV can differ, since a flatter band nearby can outweigh that state.", "The rest of the states lies in shells that aren't named, such as most elements' outer s, or in no orbital, as between the atoms. Most metals' empty p shells aren't projected on, so their neighbours' counts and shares take in part of that weight.", "These states are calculated without spin–orbit coupling, which would split Rb 4p.", "The remaining notes are on the crystal's structure and ground state.", "In our tests on five chlorides and bromides, the gap in r²SCAN with a U was up to 1.5 eV too narrow.", "r²SCAN+U+rVV10 can choose the wrong magnetic order, or give one to a crystal that really has none."], "structure": {"cell": {"a": 6.982, "c": 34.898}, "sites": [["Rb", "6c", 0, 0, 0.1257], ["Rb", "6c", 0, 0, 0.2912], ["Ni", "3a", 0, 0, 0], ["Ni", "3b", 0, 0, 0.5], ["Mn", "6c", 0, 0, 0.4129], ["Cl", "18h", 0.161, 0.839, 0.4589], ["Cl", "18h", 0.1624, 0.8376, 0.04]], "relaxed_in": "r²SCAN+U+rVV10 (U = 2.4 eV on Ni and 1.7 eV on Mn)", "starting_structure": "a calculated one from the Alexandria database"}, "values": {"filled_shells": {"Rb 4p": {"electrons_per_atom": 6.0, "centre_eV": -9.19, "lower_mark_eV": -9.3, "upper_mark_eV": -9.1}, "Ni 3d": {"electrons_per_atom": 8.3, "centre_eV": -3.37, "lower_mark_eV": -5.3, "upper_mark_eV": -1.5}, "Mn 3d": {"electrons_per_atom": 5.2, "centre_eV": -2.67, "lower_mark_eV": -4.1, "upper_mark_eV": -0.5}, "Cl 3p": {"electrons_per_atom": 5.7, "centre_eV": -2.11, "lower_mark_eV": -4.1, "upper_mark_eV": -0.9}}, "shares_within_0.3_eV_of_the_valence_band_top_percent": {"Cl 3p": 61, "Mn 3d": 33, "Ni 3d": 4, "the rest": 2}, "shares_within_0.3_eV_of_the_conduction_band_bottom_percent": {"Ni 3d": 80, "Cl 3p": 11, "Mn 3d": 1, "the rest": 9}, "shares_of_the_highest_filled_state_percent": {"Cl 3p": 66, "Mn 3d": 31, "Ni 3d": 1, "the rest": 2}, "shares_of_the_lowest_empty_state_percent": {"Ni 3d": 82, "Cl 3p": 8, "the rest": 11}, "other_spins_edge_below_the_valence_band_top_eV": 0.47, "other_spins_edge_above_the_conduction_band_bottom_eV": 2.05, "top_and_bottom_have_opposite_spins": false}, "ground_state": {"method": "r²SCAN+U+rVV10", "program": "our DFT code", "energy_above_hull_meV_per_atom": 7, "magnetic_order": "ferrimagnetic"}, "notes_on_the_results": {"notes": ["The highest energy at which Rb 4p holds most of the states is −9.07 eV, and the next band begins 3.55 eV above that."]}, "run_times": {"this_property": ["Our DFT code, r²SCAN+U+rVV10 single point with density of states (20 atoms, 5×5×5 k-mesh, 10×10×10 k-mesh for the density of states, spin-polarised): 2.9 min on 16 vCPUs (Intel Xeon)."]}}